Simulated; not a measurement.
{"formula": "BaAuVTe3", "space_group": "P2_1/m", "property": "magnetic ground state among collinear orders", "method": {"name": "r²SCAN+rVV10", "program": "dft", "known_error": "On metals of V to Ni other than oxides and halides in our tests, it told rightly whether a magnet has a net moment or is an antiferromagnet in 82 of 96, made strong magnets' net moments 14% too large on average, and gave moments to 13 of 22 that have no magnetic order. Its competing phases and elements may have used any of our builds. Put on one zero, their energies agreed within 0.13 meV per atom in nine of ten, but about one magnetic run in fifty ended in another state."}, "notes": ["The moments are spins alone, and a site's is that within a sphere whose radius is about 0.4 of its atom's shortest bond.", "A label such as Te1 counts that element's sites, in the structure's order.", "The values with spin–orbit coupling rest on a further run, with no atom moved and the spins started along c. All the others leave it out.", "The polarisation is averaged over about 0.1 eV.", "Moments that are too large can reverse the polarisation's sign, as they do in iron.", "In our tests, without rVV10, r²SCAN made most magnetic metals' net moments too large, a few by over half. A weak moment can be several times too large, and even a large one may not be real."], "caution": "Some of these results are doubtful; see the notes after them.", "structure": {"cell": {"a": 8.595, "b": 4.345, "c": 9.796, "beta": 104.35}, "sites": [["Ba", "2e", 0.2035, 0.25, 0.2429], ["Au", "2e", 0.0938, 0.25, 0.5547], ["V", "2e", 0.6782, 0.25, 0.1449], ["Te", "2e", 0.114, 0.25, 0.865], ["Te", "2e", 0.538, 0.25, 0.8581], ["Te", "2e", 0.719, 0.25, 0.4424]], "relaxed_in": "r²SCAN+rVV10", "starting_structure": "a calculated one from the Open Quantum Materials Database"}, "values": {"magnetic_order": "ferromagnetic", "kind_of_order_is_decided_in_this_method": false, "net_moment_μB_per_formula_unit": 2.22, "magnetisation_T": 0.15, "site_moments_μB": {"V": 2.29, "Te1": -0.09, "Te2": -0.1, "Te3": -0.05}, "spin_polarisation_at_fermi_level_percent": 83, "with_spin_orbit": {"sizes_of_spin_moments_μB": {"V": 2.31}, "net_spin_moment_μB_per_formula_unit": 2.2}, "without_it_on_the_same_k_points": {"sizes_of_spin_moments_μB": {"V": 2.28}, "net_spin_moment_μB_per_formula_unit": 2.15}, "list_of_orders": [{"order": "parallel spins", "energy_meV_per_magnetic_atom": 0}, {"order": "spins opposed in none of the V–V pairs at 4.23 Å, all at 7.15 Å and none at 8.04 Å", "energy_meV_per_magnetic_atom": 1.7}, {"order": "spins opposed in none of the V–V pairs at 4.23 Å, all at 7.15 Å and all at 8.04 Å", "energy_meV_per_magnetic_atom": 8.2}, {"order": "spins opposed in none of the V–V pairs at 4.23 Å, none at 7.15 Å and all at 8.04 Å", "energy_meV_per_magnetic_atom": 8.6}, {"order": "spins opposed in all of the V–V pairs at 4.23 Å, all at 7.15 Å and none at 8.04 Å", "energy_meV_per_magnetic_atom": 29}]}, "ground_state": {"method": "r²SCAN+rVV10", "program": "dft", "energy_above_hull_meV_per_atom": 93}, "notes_on_the_results": {"notes": ["By their coarse meshes of k-points, the list's energies can be several meV off.", "The crystal's relaxation moved far from the starting structure.", "The magnetic order is undecided, since the lowest states are too close to rank with confidence. One of them has opposed spins and no net moment, and the values are for another.", "This is the lowest state found from 11 collinear starts. The list's distances and energies, per V, are from rougher runs with fewer k-points, on the structure relaxed from parallel spins. With the full k-points, and relaxed only where that promised a gain, the best other state lies within 0.1 meV per V of it. The list leaves out further states, from +23 up."]}}